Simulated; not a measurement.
{"formula": "Y2Ta3Ge4", "space_group": "P2_1/c", "property": "orbital make-up of the electronic states", "method": {"name": "r²SCAN, with Löwdin's projections of the states", "program": "our DFT code", "known_error": "In our tests on 61 crystals, our DFT code and VASP agreed within 0.05 eV on a centre and 1 point on a share nine times in ten, but another choice of orbitals often changes a share by 10 to 60% of itself, and typically moves a centre by 0.1 eV, or by 0.3 for an early metal's d and 0.7 for a metal's p."}, "notes": ["Our DFT code projects the states on free atoms' orbitals, made orthogonal by Löwdin's method, and our own script averages over energy, so counts and shares are approximate.", "A shell's centre is the mean energy of the middle 80% of its filled states, over all its element's atoms, and its marks are the means around their 10% and 90% points. Its count includes its share of the bonds, so a formally empty shell has one too.", "Energies are from the Fermi level, and states are counted down to −17 eV. A shell may have gaps between its marks, so its centre is a mean and needn't be a level. Weight in a distant band can pull a mark far out, and the centre too.", "Densities of states are of both spins, and are converged to about 5%, except beside narrow peaks and in dips. Those at the Fermi level are averaged over about 0.1 eV, so beside a steep edge they take in its tail.", "The rest of the states lies in shells that aren't named, such as most elements' outer s, or in no orbital, as between the atoms. Most metals' empty p shells aren't projected on, so their neighbours' counts and shares take in part of that weight.", "The d shell of Y is wide enough to take in part of the neighbours' states, so its weight in the filled states and at the Fermi level can be too high.", "These states are calculated without spin–orbit coupling, which would split Ta 5d."], "structure": {"cell": {"a": 7.128, "b": 7.121, "c": 7.002, "beta": 109.55}, "sites": [["Y", "4e", 0.3135, 0.1707, 0.4417], ["Ta", "2a", 0, 0, 0], ["Ta", "4e", 0.2436, 0.6746, 0.254], ["Ge", "4e", 0.0087, 0.1313, 0.634], ["Ge", "4e", 0.4148, 0.5382, 0.6428]], "relaxed_in": "r²SCAN", "starting_structure": "a calculated one from the Alexandria database"}, "values": {"filled_shells": {"Y 4d": {"electrons_per_atom": 2.3, "centre_eV": -2.49, "lower_mark_eV": -7.9, "upper_mark_eV": -0.4}, "Ta 5d": {"electrons_per_atom": 4.1, "centre_eV": -2.23, "lower_mark_eV": -6.1, "upper_mark_eV": -0.5}, "Ge 4s": {"electrons_per_atom": 1.3, "centre_eV": -9.29, "lower_mark_eV": -10.9, "upper_mark_eV": -6.2}, "Ge 4p": {"electrons_per_atom": 2.9, "centre_eV": -3.27, "lower_mark_eV": -6.0, "upper_mark_eV": -1.5}}, "states_at_the_fermi_level_per_eV_per_atom": 0.43, "mean_states_per_eV_per_atom_in_ranges_from_the_fermi_level": {"−1.5 to 0 eV": 0.57, "−0.3 to 0 eV": 0.51, "0 to 0.3 eV": 0.33, "0 to 1.5 eV": 0.36}, "shares_at_the_fermi_level_percent": {"Ta 5d": 59, "Y 4d": 24, "Ge 4p": 12, "Ge 4s": 1, "the rest": 5}, "states_at_the_fermi_level_per_eV_per_atom_of_its_element": {"Y 4d": 0.46, "Ta 5d": 0.75, "Ge 4s": 0.007, "Ge 4p": 0.11}}, "ground_state": {"method": "r²SCAN", "program": "our DFT code", "energy_above_hull_meV_per_atom": 0, "magnetic_order": "none"}, "notes_on_the_results": {"notes": ["Within 1.5 eV of the Fermi level the density of states, per eV and atom and averaged over about 0.1 eV, is highest (0.72) at −1.05 eV. Within 1.5 eV of the Fermi level it is lowest (0.099) at +0.45 eV."]}, "run_times": {"this_property": ["Our DFT code, r²SCAN single point with density of states (18 atoms, 180 k-points, 900-point k-mesh for the density of states): 82 s on 16 vCPUs (AMD EPYC)."]}}